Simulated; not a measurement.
{"property": "formation energy and charge levels of a defect in a 2D semiconductor or insulator", "host": "monolayer ZrS₂ (1T)", "formula": "ZrS2", "defect": "C on a site of S", "symbol": "C_S", "series": ["Atoms on a site of S, in monolayer ZrS₂, with what is put in changing", "Monolayers with C on the site of an anion, with the host changing"], "method": "Plane-wave PAW DFT in our DFT code, on a free-standing monolayer that repeats only in its plane, with no symmetry and no vibrations. r²SCAN+rVV10 made 77 rough relaxations in a cell of 36 sites at one k-point, from different sites, remade bonds, random moves and net spins, and from the lowest neutral shapes among 120 relaxations in the learned potential PET-MAD and in another. r²SCAN+rVV10 relaxed the lowest few at each charge in the main cell of 108 sites at Γ, and HSE06, which has no dispersion here, relaxed the lowest few of those, and each charge's shape at the next. r²SCAN+rVV10 also tried HSE06's lowest. rev-vdW-DF2 relaxed only r²SCAN+rVV10's lowest, or failing that HSE06's. Each of these three functionals has its own lattice, which is held. Forces were brought under 0.025 eV/Å. The charges from −2 to +2 were tried. The screened hybrid is a single point on HSE06's structure. It is r²SCAN with a share of exact exchange that follows the sheet's calculated screening, from 9% at short range to 100% at long range. Spin–orbit coupling is only in the values that name it, which are single points with any moment along the normal. Each listed charge's lowest state in the main cell was tested by our DFT code's search for lower electronic states. A charged cell is corrected to a lone defect by our own form of the dielectric-slab correction (after Komsa and others, Phys. Rev. X 4, 031044), with r²SCAN+rVV10's static polarisabilities and the far atoms' potentials. The large cell has 192 sites. VASP 6.6.1 repeated r²SCAN+rVV10's structures as single points.", "lab_check_and_known_error": "This kind missed its lab check for levels, sites and ionisation energies, and passed it for the type of doping. The levels were measured by tunnelling in Mo and W dichalcogenides on substrates, while these sheets are free, and are themselves uncertain by 0.1 to 0.35 eV. With spin–orbit shifts added, HSE06's one-electron levels missed 21 measured depths by 0.30 eV on average (14% of the gap, against a mark of 10%), mostly by being shallower, and ordered 87% of clearly different pairs rightly. Its charge transition levels missed 12 by 0.29 eV (15%), the screened hybrid's by 0.27 (14%), and both ordered only 55% rightly. HSE06 had the measured type of doping in 24 of 26 cases, and the site, shape or spin in 10 of 14, some of them measured on thicker crystals, and two hosts' ionisation energies missed by 3% on average. Before doubtful measurements were set aside those were 25 of 29, 10 of 15 and, for three hosts, 6%. No formation energy was checked against a measurement. In r²SCAN+rVV10, and mostly in Mo and W dichalcogenides, a cell about twice as large moved formation energies and levels by 0.02 eV on average (under 1% of the mean energy or gap), though a shallow carrier's can move by 0.2. In that functional VASP repeated 49 formation energies to 0.02 eV on average (0.7% of their mean size), and 99 levels to under 0.01 eV (0.3% of the gap). In 59 cases from across this kind, a search with three times the starts found an HSE06 state that was over 0.1 eV lower (4% of a typical gap) at 10 of 195 charges, by up to 0.85 eV, though at none in a Mo or W dichalcogenide.", "definitions": "A defect counts as named while its guests stay near their sites and no other atom leaves its own by most of a bond. Other defects of the same atoms, such as swaps, weren't searched in full. Charge transition levels are thermodynamic, between the lowest shapes and spins found at each charge, and include the weakly screened energy of charging a sheet in vacuum. Of the band gaps, only the screened hybrid's and G₀W₀'s have that energy too, so a level just beyond another method's edge (a negative depth) can be inside a free sheet's gap. The screened hybrid's depths can be a few tenths of an eV too large, as its gap is mostly wider than G₀W₀'s and lacks spin–orbit coupling. A substrate or a dielectric would narrow the gap, and make donors and acceptors shallower. A carrier spreads over the cell if its mean weight on the outer half of the atoms is over 60% of that on all. A charge that is only such a carrier isn't counted, and a method that doesn't hold a charge has no value for its levels. A defect that is positive at mid-gap acts as a donor, and one that is negative as an acceptor, while a neutral one may still be a deep trap. There two charges are given where a level lies within 0.1 eV, and a neutral defect's spread carrier counts as given up. The screening length is 2π times the in-plane polarisability. One-electron levels are Kohn–Sham eigenvalues above that method's valence band, aligned by the far atoms with no charge correction. They're among the ten bands on either side of the last filled one, less those that spread over the cell. Without spin or spin–orbit coupling each holds two electrons. HSE06's solid reservoirs have r²SCAN+rVV10's cells, which are scaled to its own minimum unless they hold layers, chains or molecules. In a limit that is rich in one of the host's elements, the monolayer sets the other's, and no further compound is considered. A method in which the monolayer is unstable against its elements has no such limits. Heights count from the bent sheet, and nearest atoms are in Å from the defect's middle, with z along the normal. Moments are Hirshfeld's. A small v is a vacancy.", "notes": ["In HSE06 and r²SCAN+rVV10 neutral C_S is metastable, since the same atoms are lower as another defect, which is described at the end. No barrier between them was calculated, and no other neutral value is of that form.", "In the screened hybrid the charge +1 is stable over less than 0.15 eV, which is within the method's error."], "host_values": {"lattice_constants_Å": {"HSE06": [3.678], "r²SCAN+rVV10": [3.678], "rev-vdW-DF2": [3.664]}, "bonds_in_HSE06_Å": {"Zr–S": [2.56]}, "band_gap_eV": {"HSE06": 2.05, "screened hybrid": 2.86, "r²SCAN+rVV10": 1.54, "rev-vdW-DF2": 1.14, "r²SCAN+rVV10 with spin–orbit coupling": 1.49, "G₀W₀ from r²SCAN, on HSE06's structure": 2.77}, "valence_band_from_the_vacuum_eV": {"HSE06": -7.11, "screened hybrid": -7.51, "r²SCAN+rVV10": -6.8, "rev-vdW-DF2": -6.59, "r²SCAN+rVV10 with spin–orbit coupling": -6.76}, "static_screening_length_in_r²SCAN+rVV10_Å": 122.3, "carriers_trapped_by_the_perfect_sheet": {"about": "In the same cells and methods, the sheet with no defect was searched for a pair of holes or of electrons that traps itself, from joined atoms and broken bonds, and in HSE06 for a single carrier, from a few distortions. A positive depth means that they are lower trapped than in the band, and a negative one that the state is metastable. No barrier to trapping was calculated, and none of this was checked against a measurement.", "states": [{"carriers": "two holes", "structure_in_HSE06": "Of the host's atoms, these have drawn together: S–S from 3.68 to 2.08 Å. Of the host's atoms, these have drawn apart: S–Zr from 2.56 to 3.67 Å (×2). The sheet bends by 0.3 Å across the cell.", "transition": "(+2/0)", "above_the_valence_band_eV": {"HSE06": -0.04, "screened hybrid": 0.24, "r²SCAN+rVV10": -0.44}}]}, "formation_energy_eV_per_formula_unit": {"HSE06": -5.29, "r²SCAN+rVV10": -5.19, "rev-vdW-DF2": -4.7}}, "formation_energy_when_neutral_eV": {"caution": "Some of these results are doubtful; see the notes after them.", "from graphite and α-S": {"HSE06": 5.1, "r²SCAN+rVV10": 5.15, "rev-vdW-DF2": 4.82, "r²SCAN+rVV10 in the large cell": 5.18, "r²SCAN+rVV10 in VASP": 5.16}, "on the two limits": "They are lower bounds, since a guest's own compounds with the host's elements may form first, which can raise them by several eV.", "Zr-rich, with C from graphite": {"HSE06": 2.45, "r²SCAN+rVV10": 2.56, "rev-vdW-DF2": 2.47}, "S-rich, with C from graphite": {"HSE06": 5.1, "r²SCAN+rVV10": 5.15, "rev-vdW-DF2": 4.82}, "notes_on_the_results": {"caution": ["At the charge 0 the same atoms were 0.4 eV lower as another defect, in HSE06, which isn't counted."]}}, "charge_with_the_Fermi_level_at_mid_gap": {"HSE06": "0", "screened hybrid": "0", "r²SCAN+rVV10": "0", "rev-vdW-DF2": "0"}, "charges_stable_within_the_gap": {"HSE06": [2, 0, -2], "screened hybrid": [2, 1, 0, -2]}, "charge_transition_levels": [{"transition": "(+2/+1)", "from_the_vacuum_eV": {"HSE06": -6.17, "screened hybrid": -6.31, "r²SCAN+rVV10": -6.31, "rev-vdW-DF2": -6.22, "r²SCAN+rVV10 with spin–orbit coupling": -6.31, "r²SCAN+rVV10 in the large cell": -6.33, "r²SCAN+rVV10 in VASP": -6.31}, "above_the_valence_band_eV": {"HSE06": 0.94, "screened hybrid": 1.2, "r²SCAN+rVV10": 0.49, "rev-vdW-DF2": 0.38, "r²SCAN+rVV10 with spin–orbit coupling": 0.45, "r²SCAN+rVV10 in the large cell": 0.47}, "below_the_conduction_band_eV": {"HSE06": 1.11, "screened hybrid": 1.66, "r²SCAN+rVV10": 1.04, "rev-vdW-DF2": 0.76, "r²SCAN+rVV10 with spin–orbit coupling": 1.04, "r²SCAN+rVV10 in the large cell": 1.06}, "notes_on_the_results": {"caution": ["In HSE06 the charge +1 is never the lowest (negative U)."]}}, {"transition": "(+1/0)", "caution": "Some of these results are doubtful; see the notes after them.", "from_the_vacuum_eV": {"HSE06": -6.21, "screened hybrid": -6.22, "r²SCAN+rVV10": -6.19, "rev-vdW-DF2": -6.3, "r²SCAN+rVV10 with spin–orbit coupling": -6.19, "r²SCAN+rVV10 in the large cell": -6.19, "r²SCAN+rVV10 in VASP": -6.19}, "above_the_valence_band_eV": {"HSE06": 0.9, "screened hybrid": 1.29, "r²SCAN+rVV10": 0.61, "rev-vdW-DF2": 0.29, "r²SCAN+rVV10 with spin–orbit coupling": 0.57, "r²SCAN+rVV10 in the large cell": 0.61}, "below_the_conduction_band_eV": {"HSE06": 1.16, "screened hybrid": 1.57, "r²SCAN+rVV10": 0.93, "rev-vdW-DF2": 0.84, "r²SCAN+rVV10 with spin–orbit coupling": 0.93, "r²SCAN+rVV10 in the large cell": 0.92}, "notes_on_the_results": {"caution": ["At the charge 0 the same atoms were 0.4 eV lower as another defect, in HSE06, which isn't counted. In HSE06 the charge +1 is never the lowest (negative U)."]}}, {"transition": "(0/-1)", "caution": "Some of these results are doubtful; see the notes after them.", "from_the_vacuum_eV": {"HSE06": -5.54, "screened hybrid": -5.72, "r²SCAN+rVV10": -5.71, "rev-vdW-DF2": -5.63, "r²SCAN+rVV10 with spin–orbit coupling": -5.71, "r²SCAN+rVV10 in the large cell": -5.74, "r²SCAN+rVV10 in VASP": -5.72}, "above_the_valence_band_eV": {"HSE06": 1.57, "screened hybrid": 1.78, "r²SCAN+rVV10": 1.09, "rev-vdW-DF2": 0.96, "r²SCAN+rVV10 with spin–orbit coupling": 1.05, "r²SCAN+rVV10 in the large cell": 1.06}, "below_the_conduction_band_eV": {"HSE06": 0.48, "screened hybrid": 1.07, "r²SCAN+rVV10": 0.45, "rev-vdW-DF2": 0.17, "r²SCAN+rVV10 with spin–orbit coupling": 0.45, "r²SCAN+rVV10 in the large cell": 0.47}, "notes_on_the_results": {"caution": ["At the charge 0 the same atoms were 0.4 eV lower as another defect, in HSE06, which isn't counted. In HSE06 the charge -1 is never the lowest (negative U)."]}}, {"transition": "(-1/-2)", "from_the_vacuum_eV": {"HSE06": -6.03, "screened hybrid": -6.03, "r²SCAN+rVV10": -5.99, "rev-vdW-DF2": -6.08, "r²SCAN+rVV10 with spin–orbit coupling": -5.99, "r²SCAN+rVV10 in the large cell": -5.97, "r²SCAN+rVV10 in VASP": -5.99}, "above_the_valence_band_eV": {"HSE06": 1.08, "screened hybrid": 1.47, "r²SCAN+rVV10": 0.81, "rev-vdW-DF2": 0.51, "r²SCAN+rVV10 with spin–orbit coupling": 0.77, "r²SCAN+rVV10 in the large cell": 0.83}, "below_the_conduction_band_eV": {"HSE06": 0.97, "screened hybrid": 1.38, "r²SCAN+rVV10": 0.72, "rev-vdW-DF2": 0.63, "r²SCAN+rVV10 with spin–orbit coupling": 0.72, "r²SCAN+rVV10 in the large cell": 0.71}, "notes_on_the_results": {"caution": ["In HSE06 the charge -1 is never the lowest (negative U)."]}}, {"transition": "(+2/0)", "caution": "Some of these results are doubtful; see the notes after them.", "from_the_vacuum_eV": {"HSE06": -6.19, "screened hybrid": -6.26, "r²SCAN+rVV10": -6.25, "rev-vdW-DF2": -6.26, "r²SCAN+rVV10 with spin–orbit coupling": -6.25, "r²SCAN+rVV10 in the large cell": -6.26, "r²SCAN+rVV10 in VASP": -6.25}, "above_the_valence_band_eV": {"HSE06": 0.92, "screened hybrid": 1.25, "r²SCAN+rVV10": 0.55, "rev-vdW-DF2": 0.33, "r²SCAN+rVV10 with spin–orbit coupling": 0.51, "r²SCAN+rVV10 in the large cell": 0.54}, "below_the_conduction_band_eV": {"HSE06": 1.14, "screened hybrid": 1.61, "r²SCAN+rVV10": 0.98, "rev-vdW-DF2": 0.8, "r²SCAN+rVV10 with spin–orbit coupling": 0.99, "r²SCAN+rVV10 in the large cell": 0.99}, "notes_on_the_results": {"caution": ["At the charge 0 the same atoms were 0.4 eV lower as another defect, in HSE06, which isn't counted."]}}, {"transition": "(0/-2)", "caution": "Some of these results are doubtful; see the notes after them.", "from_the_vacuum_eV": {"HSE06": -5.78, "screened hybrid": -5.88, "r²SCAN+rVV10": -5.85, "rev-vdW-DF2": -5.86, "r²SCAN+rVV10 with spin–orbit coupling": -5.85, "r²SCAN+rVV10 in the large cell": -5.86, "r²SCAN+rVV10 in VASP": -5.86}, "above_the_valence_band_eV": {"HSE06": 1.33, "screened hybrid": 1.63, "r²SCAN+rVV10": 0.95, "rev-vdW-DF2": 0.74, "r²SCAN+rVV10 with spin–orbit coupling": 0.91, "r²SCAN+rVV10 in the large cell": 0.94}, "below_the_conduction_band_eV": {"HSE06": 0.73, "screened hybrid": 1.23, "r²SCAN+rVV10": 0.59, "rev-vdW-DF2": 0.4, "r²SCAN+rVV10 with spin–orbit coupling": 0.58, "r²SCAN+rVV10 in the large cell": 0.59}, "notes_on_the_results": {"caution": ["At the charge 0 the same atoms were 0.4 eV lower as another defect, in HSE06, which isn't counted."]}}], "agreement_of_the_methods": "HSE06, r²SCAN+rVV10 and rev-vdW-DF2 agree on the sign of the formation energy from the elements, and span 0.33 eV, or 6% of the largest. HSE06, screened hybrid, r²SCAN+rVV10 and rev-vdW-DF2 agree on its charge at mid-gap. From the vacuum, the 4 functionals' (+2/+1) levels span 0.14 eV, or 7% of HSE06's gap. From the vacuum, the 4 functionals' (+1/0) levels span 0.11 eV, or 5% of HSE06's gap. From the vacuum, the 4 functionals' (0/-1) levels span 0.18 eV, or 9% of HSE06's gap. From the vacuum, the 4 functionals' (-1/-2) levels span 0.09 eV, or 4% of HSE06's gap. From the vacuum, the 4 functionals' (+2/0) levels span 0.07 eV, or 3% of HSE06's gap. From the vacuum, the 4 functionals' (0/-2) levels span 0.10 eV, or 5% of HSE06's gap.", "states": [{"charge": 2, "method": "HSE06", "net_spin_μB": 0, "structure": "One C lies 1.87 Å inwards and 0.49 Å sideways from a site of S, with 2 S at 1.87 Å and 3 Zr at 2.15 and 2.48 (×2) Å. The sheet bends by 0.3 Å across the cell.", "Bader_charges_e": ["C -1.01"], "one_electron_levels_in_the_gap_eV": {"HSE06": ["0.07: filled, 69% on S, 16% on C, 14% on Zr"], "r²SCAN+rVV10 with spin–orbit coupling": ["0.05 (×2): filled"]}, "charge_correction_eV": 1.77, "nearest_atoms": ["C -0.21 0.12 -0.47", "S -0.01 1.72 -1.41", "S -1.50 -0.85 -1.40", "Zr -1.91 1.10 0.43", "Zr 0.37 -2.28 -0.43", "Zr 2.17 0.82 -0.43", "S 2.28 -1.32 -1.81", "S 2.05 2.80 1.26", "S -1.40 -3.17 1.27", "S 2.03 -3.20 1.20", "S 3.79 -0.16 1.20", "S -1.62 3.17 1.72", "S -3.56 -0.18 1.72", "S -3.52 2.03 -1.17"], "next_states_found": [{"higher_by_eV": {"HSE06": 0.32}, "net_spin_μB": 0, "structure": "One C lies 1.58 Å inwards and 1.23 Å sideways from a site of S, with 1 S at 1.69 Å and 2 Zr at 2.19 Å. From it, that site's other neighbours are 1 Zr at 3.64 Å. The sheet bends by 0.3 Å across the cell."}]}, {"charge": 1, "method": "HSE06", "net_spin_μB": 1, "structure": "One C lies 1.45 Å inwards and 0.52 Å sideways from a site of S, with 1 S at 1.78 Å and 3 Zr at 2.20 (×2) and 2.49 Å. The sheet bends by 0.2 Å across the cell.", "largest_moments_μB": ["C 0.42", "S 0.18", "Zr 0.08"], "Bader_charges_e": ["C -1.14"], "one_electron_levels_in_the_gap_eV": {"HSE06": ["0.17: up, filled, 53% on S, 32% on C, 15% on Zr", "1.66: down, empty, 37% on S, 37% on Zr, 26% on C"], "r²SCAN+rVV10 with spin–orbit coupling": ["0.15: filled", "1.10: empty"]}, "charge_correction_eV": 0.45, "nearest_atoms": ["C -0.23 -0.13 -0.09", "S -1.34 -0.77 -1.33", "Zr 0.43 -2.23 -0.10", "Zr -1.71 1.49 -0.09", "Zr 1.92 1.11 -0.39", "S 2.19 -1.11 -1.65", "S 0.13 2.46 -1.65", "S 3.71 0.14 1.23", "S 1.98 3.14 1.23", "S -3.36 0.24 1.42", "S -1.47 -3.03 1.42", "Zr -3.47 -2.00 0.20", "S -1.61 3.43 1.40", "S 2.17 -3.11 1.40"], "next_states_found": [{"higher_by_eV": {"HSE06": 0.54}, "net_spin_μB": 1, "structure": "One C lies 1.87 Å inwards and 0.49 Å sideways from a site of S, with 2 S at 1.87 Å and 3 Zr at 2.16 and 2.47 (×2) Å. The sheet bends by 0.3 Å across the cell."}]}, {"charge": 0, "method": "HSE06", "net_spin_μB": 0, "structure": "One C lies 1.39 Å inwards and 0.44 Å sideways from a site of S, with 1 S at 1.86 Å and 3 Zr at 2.16 (×2) and 2.24 Å. The sheet bends by 0.2 Å across the cell.", "Bader_charges_e": ["C -1.35"], "one_electron_levels_in_the_gap_eV": {"HSE06": ["0.46: filled, 42% on S, 35% on C, 24% on Zr"], "r²SCAN+rVV10 with spin–orbit coupling": ["0.43 (×2): filled"]}, "nearest_atoms": ["C -0.19 -0.11 -0.03", "S -1.35 -0.78 -1.32", "Zr 0.39 -2.19 -0.04", "Zr -1.70 1.43 -0.03", "Zr 1.73 1.00 -0.35", "S 0.06 2.47 -1.65", "S 2.17 -1.18 -1.65", "S 3.68 0.13 1.21", "S 1.95 3.12 1.21", "S -1.54 -3.08 1.45", "S -3.43 0.20 1.45", "Zr -3.44 -1.99 0.16", "S -1.63 3.41 1.44", "S 2.14 -3.12 1.44"], "next_states_found": [{"higher_by_eV": {"HSE06": 0.04}, "net_spin_μB": 0, "structure": "One C lies 0.08 Å from the sheet's middle plane, with 1 S at 1.82 Å and 3 Zr at 2.09 (×2) and 2.28 Å. A site of S is empty, and around it Zr–Zr is 4.06 and 4.10 (×2) Å, against 3.68 Å in the perfect sheet. The sheet bends by 0.2 Å across the cell."}, {"higher_by_eV": {"HSE06": 0.99}, "net_spin_μB": 2, "structure": "One C lies 0.63 Å inwards from a site of S, with 3 Zr at 2.21 and 2.27 (×2) Å."}]}, {"charge": -1, "method": "HSE06", "net_spin_μB": 1, "structure": "One C lies 0.60 Å inwards from a site of S, with 3 Zr at 2.16 Å.", "largest_moments_μB": ["C 0.52", "Zr 0.08", "Zr 0.08", "Zr 0.08"], "Bader_charges_e": ["C -1.42"], "one_electron_levels_in_the_gap_eV": {"HSE06": ["1.16: down, empty, 37% on C, 36% on Zr, 27% on S"], "r²SCAN+rVV10 with spin–orbit coupling": ["0.02: filled", "0.59: empty"]}, "charge_correction_eV": 0.44, "nearest_atoms": ["C 0.00 0.00 0.78", "Zr 0.00 -1.99 -0.03", "Zr -1.73 1.00 -0.03", "Zr 1.73 1.00 -0.03", "S 1.88 -1.09 -1.54", "S -1.87 -1.08 -1.54", "S 0.00 2.17 -1.54", "S -1.82 3.17 1.39", "S 1.83 -3.16 1.39", "S -3.65 -0.01 1.39", "S 3.65 0.00 1.39", "S -1.83 -3.16 1.39", "S 1.83 3.17 1.38"]}, {"charge": -2, "method": "HSE06", "net_spin_μB": 0, "structure": "One C lies 0.60 Å inwards from a site of S, with 3 Zr at 2.07 Å. Of the host's atoms, these have drawn together: Zr–Zr from 3.68 to 3.31 Å (×3).", "Bader_charges_e": ["C -1.65"], "one_electron_levels_in_the_gap_eV": {"HSE06": [], "r²SCAN+rVV10 with spin–orbit coupling": []}, "charge_correction_eV": 1.78, "nearest_atoms": ["C 0.00 0.00 0.78", "Zr 0.00 -1.91 -0.01", "Zr 1.65 0.96 -0.01", "Zr -1.66 0.96 0.00", "S 0.00 2.21 -1.54", "S -1.92 -1.10 -1.54", "S 1.91 -1.10 -1.55", "S 1.83 3.18 1.40", "S 3.67 -0.01 1.39", "S -3.67 0.00 1.40", "S -1.84 -3.18 1.40", "S -1.83 3.19 1.40", "S 1.84 -3.18 1.38"]}], "lowest_neutral_shapes_of_the_search": [{"method": "r²SCAN+rVV10, roughly, in the small cell", "above_the_lowest_eV": 0.0, "net_spin_μB": 0, "structure": "One C lies 0.10 Å from the sheet's middle plane, with 1 S at 1.82 Å and 3 Zr at 2.10 (×2) and 2.29 Å. A site of S is empty, and around it Zr–Zr is 4.06 and 4.09 (×2) Å, against 3.68 Å in the perfect sheet."}, {"method": "r²SCAN+rVV10, roughly, in the small cell", "above_the_lowest_eV": 0.02, "net_spin_μB": 0, "structure": "One C lies 1.33 Å inwards and 0.45 Å sideways from a site of S, with 1 S at 1.89 Å and 3 Zr at 2.15 (×2) and 2.27 Å."}, {"method": "r²SCAN+rVV10, roughly, in the small cell", "above_the_lowest_eV": 1.5, "net_spin_μB": 0, "structure": "One C lies 1.85 Å inwards and 0.47 Å sideways from a site of S, with 2 S at 1.87 and 1.91 Å and 3 Zr at 2.17 and 2.44 (×2) Å. The sheet bends by 0.2 Å across the cell."}], "the_same_neutral_atoms_as_another_defect": {"lower_by_eV": {"HSE06": 0.37, "r²SCAN+rVV10": 0.23}, "method": "HSE06", "net_spin_μB": 0, "structure": "One C lies 0.96 Å from the sheet's middle plane, with 1 S at 1.70 Å and 3 Zr at 2.01 and 2.29 (×2) Å. A site of S is empty, and around it Zr–Zr is 4.14, 4.24 and 4.29 Å, against 3.68 Å in the perfect sheet. Of the host's atoms, these have drawn together: Zr–Zr from 3.68 to 3.31 Å. Of the host's atoms, these have drawn apart: S–Zr from 2.56 to 3.72 Å. The sheet bends by 0.3 Å across the cell."}, "run_times": ["r²SCAN+rVV10 single point in our DFT code (36 atoms): 11 s on 4 vCPUs (AMD EPYC).", "r²SCAN+rVV10 rough relaxations of the search, up to eight in turn, in our DFT code, 17 runs (36 atoms): 56 to 769 s each on 4 vCPUs (AMD EPYC, Intel Xeon).", "relaxations with a learned potential, and not DFT (36 atoms): 10 s on one shared H100.", "relaxations with the learned potential PET-MAD, and not DFT (36 atoms): 79 s on 16 vCPUs (AMD EPYC).", "r²SCAN+rVV10 single point in our DFT code, 7 runs (108 atoms): 29 to 136 s each on 16 vCPUs (AMD EPYC, Intel Xeon).", "r²SCAN+rVV10 relaxation in our DFT code, 10 runs (108 atoms): 53 to 373 s each on 16 vCPUs (AMD EPYC, Intel Xeon).", "HSE06 single point in our DFT code (108 atoms): 15 s on one H200.", "HSE06 relaxation in our DFT code, 13 runs (108 atoms): 12 to 25 s each on one H200.", "r²SCAN+rVV10 search for a lower electronic state in our DFT code, 6 runs (108 atoms): 122 to 216 s each on 16 vCPUs (AMD EPYC, Intel Xeon).", "HSE06 search for a lower electronic state in our DFT code, 6 runs (108 atoms): 25 to 41 s each on one H200.", "screened hybrid single point in our DFT code (108 atoms): 24 s on one H100.", "screened hybrid single point with a search for a lower electronic state in our DFT code, 5 runs (108 atoms): 37 to 88 s each on one H200.", "rev-vdW-DF2 single point in our DFT code (108 atoms): 21 s on 16 vCPUs (AMD EPYC).", "rev-vdW-DF2 relaxation with a search for a lower electronic state in our DFT code, 5 runs (108 atoms): 56 to 362 s each on 16 vCPUs (AMD EPYC, Intel Xeon).", "r²SCAN+rVV10 spin–orbit single point in our DFT code (108 atoms): 16 s on one H200.", "r²SCAN+rVV10 spin–orbit single point with a search for a lower electronic state in our DFT code, 5 runs (108 atoms): 15 to 30 s each on one H200.", "r²SCAN+rVV10 single point in our DFT code (192 atoms): 15 s on one H200.", "r²SCAN+rVV10 relaxation in our DFT code, 5 runs (192 atoms): 14 to 21 s each on one H200.", "HSE06 search for a lower electronic state in our DFT code (108 atoms): 2,638 s on 16 vCPUs (AMD EPYC 9755)."]}